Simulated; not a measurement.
{"formula": "Al4C2SeS", "space_group": "I-4", "property": "effective masses", "method": {"name": "r²SCAN without spin–orbit coupling or phonons, as the bare bands' conductivity masses, averaged over each edge's carriers at 300 K", "program": "The DFT code and BoltzTraP2 26.3.1", "known_error": "In our tests against HSE06 with spin–orbit coupling, r²SCAN's mean masses were 8% off for the electrons of 12 semiconductors and 13% off for the holes of nine, which were mostly too light."}, "notes": ["A carrier's mass is the harmonic mean over directions.", "The distance to the next band is the least at one k-point, among the states within 0.1 eV of the edge.", "Spin–orbit coupling splits a degenerate valence top, and can make the holes' density-of-states mass lighter.", "The remaining notes are on the crystal's structure and ground state.", "The gap in r²SCAN is typically 20 to 30% too narrow, by our tests."], "structure": {"cell": {"a": 5.099, "c": 9.741}, "sites": [["Al", "8g", 0.1685, 0.2448, 0.1273], ["C", "2a", 0, 0, 0], ["C", "2c", 0, 0.5, 0.25], ["Se", "2b", 0, 0, 0.5], ["S", "2d", 0, 0.5, 0.75]], "relaxed_in": "r²SCAN", "starting_structure": "a calculated one from the Open Quantum Materials Database"}, "values": {"electron_mass_mₑ": 0.33, "electron_masses_by_direction_mₑ": {"in the ab plane": 0.28, "along c": 0.51}, "electron_density_of_states_mass_mₑ": 0.34, "effective_density_of_conduction_states_at_300_K_per_cm3": 4.9e+18, "conduction_bottom_at": "Γ", "distance_to_the_next_conduction_band_eV": 1.74, "hole_mass_mₑ": 0.81, "hole_masses_by_direction_mₑ": {"in the ab plane": 0.74, "along c": 0.99}, "hole_density_of_states_mass_mₑ": 2.3, "effective_density_of_valence_states_at_300_K_per_cm3": 8.8e+19, "valence_top_at": "Γ", "distance_to_the_next_valence_band_eV": 0.0}, "ground_state": {"method": "r²SCAN", "program": "dft", "energy_above_hull_meV_per_atom": 7, "magnetic_order": "none"}, "notes_on_the_results": {"notes": ["Two bands meet at the valence top."]}, "run_times": {"this_property": ["r²SCAN single point with band energies, 2 runs (8 atoms, 75 k-points): 14 s (bands at 67 k-points) and 17 s (bands at 100 k-points) on 4 vCPUs (Intel Xeon).", "r²SCAN single point with band energies, 4 runs (8 atoms, 75 k-points): from 4 s (bands at 320 k-points) to 6 s (bands at 269 k-points) on 16 vCPUs (AMD EPYC), summing to 19 s.", "BoltzTraP2, band interpolation and Boltzmann transport (8 atoms, 4 bands, 695 irreducible k-points): 40 s on 4 vCPUs (Intel Xeon).", "Together these used 9.8 vCPU-minutes."]}}